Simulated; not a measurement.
{"formula": "MgPd2Cu", "space_group": "Fm-3m", "property": "surface energy and work function", "of": {"face": "(1 1 1)", "terminations": ["half a plane of Pd, with Cu at 0.88 Å beneath it as cut", "half a plane of Pd, with Mg at 0.88 Å beneath it as cut"]}, "method": {"name": "r²SCAN on a slab", "program": "dft", "known_error": "In our r²SCAN tests, work functions were 0.2 eV too low on average and up to 0.7 (37 faces of 16 crystals), and five elements' mean surface energies within 21% of measurement; compounds' are untested."}, "notes": ["The surface stress is rough: in our test on one face of a metal, it went from 0.8 to 1.9 N/m with the mesh and the thickness.", "The cut leaves half of one plane on each side, and a face that ends in a whole plane can have very different values.", "The cut breaks 18.6 Mg–Cu (3.05 Å), 18.6 Mg–Pd (2.64 Å), 18.6 Pd–Cu (2.64 Å) and 18.6 Pd–Pd (3.05 Å) bonds per nm², for the two new faces together.", "The slab's two sides differ, so its energy and stress are their means, and any pair of numbers is in the order of the terminations.", "The slab is bare and stoichiometric. A learned potential (PET-OMat) chose its cut and starting positions, from which r²SCAN relaxed it, with its middle held. A reconstruction may have been missed, and no other thickness was tried."], "values": {"mean_surface_energy_J_per_m2": 1.72, "work_function_eV": [4.62, 3.9], "mean_tensile_surface_stress_averaged_over_directions_N_per_m": 1.1, "outer_atoms_move_out_from_slab_middle_A": [{"Pd": -0.26}, {"Pd": -0.26}]}, "structure": {"cell": {"a": 6.104}, "sites": [["Mg", "4a", 0, 0, 0], ["Pd", "8c", 0.25, 0.25, 0.25], ["Cu", "4b", 0.5, 0.5, 0.5]], "relaxed_in": "r²SCAN", "starting_structure": "a calculated one from the Open Quantum Materials Database", "slab": {"atoms": 32, "thickness_A": 14.1, "surface_cell": {"a": 4.32, "b": 7.48, "gamma": 90.0}}}, "ground_state": {"method": "r²SCAN", "program": "dft", "energy_above_hull_meV_per_atom": 0, "magnetic_order": "none"}, "notes_on_the_results": {"notes": ["Another cut of this face gives 1.73 J/m², as the mean of its two sides.", "Another cut of this face gives 1.71 J/m²."]}, "run_times": {"this_property": ["The learned potential PET-OMat, first guess at the structure, which DFT may not use (4 atoms): 9 s on 4 vCPUs (AMD EPYC).", "The learned potential PET-OMat, screening and relaxations of candidate slabs, 3 runs (at most 112 atoms): from 22 s (1 face) to 82 s (8 faces) on 16 vCPUs, summing to 2.3 min.", "r²SCAN relaxation in a fixed cell, 6 runs (cell with vacuum, 4 steps): from 13 s (16 atoms, 81 k-points) to 48 s (32 atoms, 45 k-points) on 16 vCPUs, summing to 3.0 min.", "r²SCAN single point, 6 runs: from 22 s (20 atoms, 169 k-points, cell with vacuum) to 73 s (32 atoms, 104 k-points, cell with vacuum) on 16 vCPUs, summing to 4.4 min.", "r²SCAN single point, 5 runs: from 68 s (4 atoms, 3,211 k-points) to 2.4 min (4 atoms, 3,627 k-points) on 4 vCPUs (Intel Xeon), summing to 8.0 min.", "Together these used 3.1 vCPU-hours.", "These runs were for 6 cuts of its faces together."]}}